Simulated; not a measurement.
{"title": "First ligand exchange, on Si(111), with one OH on each top Si atom: HfCl₄ binds at O–H and loses Cl as HCl", "sort": "first ligand exchange", "process": "Steps of this sort occur in a precursor's half-cycle of atomic layer deposition. These molecules and this surface are one of many combinations that were calculated for comparison, and need not be a working process.", "equation": "O–H* + HfCl₄ → O–HfCl₃* + HCl", "notation": "A star marks what is bound to the surface.", "surface": "Si(111), with one OH on each top Si atom", "molecules": ["HfCl₄, hafnium tetrachloride", "HCl, hydrogen chloride"], "series": [{"series": "on several surfaces: HfCl₄ binds at X–H and loses Cl as HCl", "what_changes": "the surface", "here": "Si(111), with one OH on each top Si atom"}, {"series": "on Si(111), with one OH on each top Si atom: MCl₄ binds at O–H and loses Cl as HCl", "what_changes": "the central atom M", "here": "Hf"}, {"series": "on Si(111), with one OH on each top Si atom: HfL₄ binds at O–H and loses L as HL", "what_changes": "the ligand L", "here": "Cl"}], "method": {"slab": "The slab was cut from the bulk crystal, with 3 bilayers and an H-capped back. The lowest bilayer and its H are held. The best arrangements from annealing with the learned potential PET-MAD-S were at most 0.01 eV lower in DFT. The cell has r²SCAN+rVV10's own lattice constants. The full, ordered layer is an idealised ending. For this record DFT relaxed all but the 27 held atoms of the slab's 81 (Si₅₄H₁₈O₉), in a periodic cell of 11.53 by 11.53 Å at 120° (1.15 nm²) that is 27.5 Å high.", "dft": "Plane-wave PAW DFT in our DFT code, with a cutoff of 540 eV (around which the plane waves fade out), a 2×2 mesh of k-points shifted from Γ by 0.5 and 0.5 of a step, Gaussian smearing of 0.01 eV and a dipole correction. Each gas is one molecule in a box, at the same cutoff. Structures were converged on r²SCAN+rVV10's own forces, to 0.03 eV/Å unless a doubt says otherwise, by our optimiser, in which a learned potential only chooses the next point. Each energy is then a single point with a search for lower electronic states, magnetic ones included. The values in HSE06-D3(BJ), rev-vdW-DF2, RPBE and ωB97M-V are such single points on r²SCAN+rVV10's structures, and not those methods' own minima or saddles. RPBE has no dispersion term, so can put a state that dispersion binds, as it does a large adsorbed molecule, far too high.", "search": "Paths were searched with the potential PET-MAD (PET-MAD-S 1.6, learned from r²SCAN without spin), with D3(BJ) added. From 4 choices of reacting atoms it relaxed 201 poses with the bonds half made, tried to climb from 33 of them to saddles, and drove the bonds from 20 other starts, and found 6 paths, repeats included. The choices were of these sorts: at an OH bonded to one Si, with that group's own hydrogen; at an OH bonded to one Si, with that group's own hydrogen, from a start that also touches an OH bonded to one Si. A second learned potential made 138 further searches for saddles and relaxed 200 poses of the adsorbed gas. 5 of the lowest paths were then tried in DFT. The record gives one that runs downhill from the gas if there is one, and otherwise the lowest, preferring those without side reactions. Each saddle has a negative curvature in DFT, and was followed down on both sides. A lower path, or another reaction altogether, may exist. Any barrier between the gas and the path's start wasn't searched for in DFT.", "zero_point_terms": "They are harmonic, from the vibrations of 12 atoms at and around the reacting bonds, with all the others held. Each is for r²SCAN+rVV10's own states, and needn't suit a method whose value is between others.", "warnings": "The optimiser's points go through the program's interface for dynamics, which can warn of a trajectory's energy whenever the search jumps to an unrelated structure. A real change of electronic state at a given structure shows against its single point, and is then listed as a doubt."}, "known_errors": ["This sort of step missed our check against measurements. Against 4 measured apparent activation energies, of silanes with silica's OH and of water with Al–CH₃, with zero-point terms added, r²SCAN+rVV10 was off by 0.27 eV on average (31% of their mean size), and too low in 2. On the same structures the error was 0.26 eV (30%) in HSE06-D3(BJ), 0.28 eV (33%) in rev-vdW-DF2, 0.48 eV (56%) in RPBE. Of 5 differences over 0.3 eV between those cases, r²SCAN+rVV10 had the right sign in 3, and was off by 0.45 eV (55%) on average. One reference was measured in supercritical CO₂, and one is our slope through two measured rates. No barrier of a metal precursor, or on a nitride, was checked. As a rough test of energies, one molecule's ligand exchanges in r²SCAN+rVV10 released this share of a whole cycle's measured heat, which includes the film's condensation: 72% for Al₂O₃.", "In 97 random steps of this kind, searched with one potential, a second search with twice the tries found a path more than 0.1 eV lower, or one with no barrier, in 16, where barriers averaged 0.9 eV. Three slower ones hadn't ended, and neither search can find a mechanism that wasn't among its routes.", "On our structures, mostly of non-metals, VASP's single points repeated 133 of r²SCAN+rVV10's barriers to 0.008 eV on average (1% of their mean size), and 159 reaction energies to 0.012 eV (1%). A finer k-mesh moved such values by under 0.01 eV on average (under 1%), and by 0.17 eV at most.", "Energies are electronic ones, extrapolated to no smearing, with no zero-point, thermal or entropy terms and no spin–orbit coupling. They hold for this slab and coverage, and the slab's size wasn't varied for this case."], "reacting_bonds": {"site_and_mechanism": "at an OH bonded to one Si, with that group's own hydrogen, from a start that also touches an OH bonded to one Si", "bonds_to_form": ["H71–Cl84", "Hf82–O70"], "bonds_to_break": ["O70–H71"], "pairs_that_the_search_drew_together": ["Hf82–O68"], "bonds_free_to_break_or_stay": ["Hf82–Cl84"]}, "outcome": "One saddle was found on the path.", "values": [{"quantity": "barrier", "definition": "The energy of the saddle less that of the adsorbed complex. The path itself starts 0.24 eV above the latter, and no barrier between those two was calculated.", "eV": {"r²SCAN+rVV10": 0.29, "HSE06-D3(BJ)": 0.26, "rev-vdW-DF2": 0.29, "RPBE": 0.23, "ωB97M-V": 0.32}, "agreement": "The slab's 4 methods with dispersion span 0.06 eV, or 21% of r²SCAN+rVV10's value.", "zero_point_term_to_add_eV": {"r²SCAN+rVV10": -0.02}}, {"quantity": "saddle's energy from the gas", "definition": "The energy of the saddle less that of the reactants apart. It's negative where the saddle lies below the gas's level.", "eV": {"r²SCAN+rVV10": -0.87, "HSE06-D3(BJ)": -0.91, "rev-vdW-DF2": -0.68, "RPBE": 0.94, "ωB97M-V": -0.93}, "agreement": "The slab's 4 methods with dispersion agree on the sign, and span 0.25 eV, or 29% of r²SCAN+rVV10's value. RPBE, without dispersion, has the opposite sign to r²SCAN+rVV10.", "zero_point_term_to_add_eV": {"r²SCAN+rVV10": 0.02}}, {"quantity": "reverse barrier", "definition": "The energy of the saddle less that of intermediate 1. In RPBE and ωB97M-V, another of the path's saddles or minima gives a larger value, which is the one given.", "eV": {"r²SCAN+rVV10": 0.36, "HSE06-D3(BJ)": 0.36, "rev-vdW-DF2": 0.39, "RPBE": 0.38, "ωB97M-V": 0.3}, "agreement": "The slab's 4 methods with dispersion span 0.09 eV, or 25% of r²SCAN+rVV10's value.", "zero_point_term_to_add_eV": {"r²SCAN+rVV10": 0.03}}, {"quantity": "largest rise", "definition": "Each method's own largest rise from one state to a later one, between the reactants and the products, among the states that it calculated. In r²SCAN+rVV10 it's from the adsorbed complex to the saddle.", "eV": {"r²SCAN+rVV10": 0.29, "HSE06-D3(BJ)": 0.26, "rev-vdW-DF2": 0.29, "RPBE": 0.94, "ωB97M-V": 0.32}, "agreement": "The slab's 4 methods with dispersion span 0.06 eV, or 21% of r²SCAN+rVV10's value.", "zero_point_term_to_add_eV": {"r²SCAN+rVV10": -0.02}}, {"quantity": "adsorption energy", "definition": "The energy of the adsorbed complex less that of the reactants apart. It's negative where the gas binds, before it reacts. Only places near the reacting sites were searched.", "eV": {"r²SCAN+rVV10": -1.16, "HSE06-D3(BJ)": -1.17, "rev-vdW-DF2": -0.97, "RPBE": 0.71, "ωB97M-V": -1.25}, "agreement": "The slab's 4 methods with dispersion agree on the sign, and span 0.28 eV, or 24% of r²SCAN+rVV10's value. RPBE, without dispersion, has the opposite sign to r²SCAN+rVV10.", "zero_point_term_to_add_eV": {"r²SCAN+rVV10": 0.04}}, {"quantity": "reaction energy", "definition": "The energy of the products apart less that of the reactants apart. It's negative where the step releases energy. The surface after was relaxed from this path's end, and may not be in its lowest form.", "eV": {"r²SCAN+rVV10": -1.06, "HSE06-D3(BJ)": -1.14, "rev-vdW-DF2": -0.92, "RPBE": 0.07, "ωB97M-V": -1.18}, "agreement": "The slab's 4 methods with dispersion agree on the sign, and span 0.26 eV, or 25% of r²SCAN+rVV10's value. RPBE, without dispersion, has the opposite sign to r²SCAN+rVV10.", "zero_point_term_to_add_eV": {"r²SCAN+rVV10": -0.1}}, {"quantity": "reaction energy before anything leaves", "definition": "The energy of the path's end less that of the reactants apart.", "eV": {"r²SCAN+rVV10": -1.17, "HSE06-D3(BJ)": -1.21, "rev-vdW-DF2": -1.01, "RPBE": 0.56, "ωB97M-V": -1.23}, "agreement": "The slab's 4 methods with dispersion agree on the sign, and span 0.22 eV, or 19% of r²SCAN+rVV10's value. RPBE, without dispersion, has the opposite sign to r²SCAN+rVV10.", "zero_point_term_to_add_eV": {"r²SCAN+rVV10": -0.04}}, {"quantity": "desorption energy of what leaves", "definition": "The energy of the products apart less that of the path's end. It includes the surface's relaxation afterwards, and no barrier to it was searched for.", "eV": {"r²SCAN+rVV10": 0.11, "HSE06-D3(BJ)": 0.07, "rev-vdW-DF2": 0.1, "RPBE": -0.49, "ωB97M-V": 0.05}, "agreement": "The slab's 4 methods with dispersion agree on the sign, and span 0.06 eV, or 55% of r²SCAN+rVV10's value. RPBE, without dispersion, has the opposite sign to r²SCAN+rVV10.", "zero_point_term_to_add_eV": {"r²SCAN+rVV10": -0.06}}], "rate_constants": {"about": "log₁₀ of rates in s⁻¹ over one saddle at one site, by harmonic transition-state theory. Each takes its method's energies, and r²SCAN+rVV10's quantum vibrations of the atoms that the zero-point terms cover, with those under 50 cm⁻¹ raised to that. The spread is that of the methods with dispersion. It isn't the whole error, since tunnelling, other paths, anharmonic motion and the other atoms' entropy are left out. None is given where a barrier is too low for the theory, or from a molecule that the method binds by under 3kT. They haven't been checked against measurements, and aren't rates of growth or etching.", "tables": [{"of": "From the gas over the saddle. It's for a free site and an ideal gas at 1 Torr, and holds while adsorbed molecules mostly desorb again. None is given where they would mostly fill the site.", "rates": [{"celsius": 300, "log10_per_second": {"r²SCAN+rVV10": null, "HSE06-D3(BJ)": null, "rev-vdW-DF2": 4.2, "RPBE": -10.0, "ωB97M-V": null}}, {"celsius": 400, "log10_per_second": {"r²SCAN+rVV10": null, "HSE06-D3(BJ)": null, "rev-vdW-DF2": 3.4, "RPBE": -8.7, "ωB97M-V": null}}]}, {"of": "From the adsorbed complex over the saddle. The molecule can desorb instead, so this doesn't rank gases by how readily they react.", "rates": [{"celsius": 100, "log10_per_second": {"r²SCAN+rVV10": 8.6, "HSE06-D3(BJ)": 8.9, "rev-vdW-DF2": 8.5, "RPBE": null, "ωB97M-V": 8.1}, "spread_in_decades": 0.8}, {"celsius": 200, "log10_per_second": {"r²SCAN+rVV10": 9.3, "HSE06-D3(BJ)": 9.6, "rev-vdW-DF2": 9.3, "RPBE": null, "ωB97M-V": 8.9}, "spread_in_decades": 0.7}, {"celsius": 300, "log10_per_second": {"r²SCAN+rVV10": 9.8, "HSE06-D3(BJ)": 10.0, "rev-vdW-DF2": 9.7, "RPBE": null, "ωB97M-V": 9.5}, "spread_in_decades": 0.5}, {"celsius": 400, "log10_per_second": {"r²SCAN+rVV10": 10.1, "HSE06-D3(BJ)": 10.3, "rev-vdW-DF2": 10.1, "RPBE": null, "ωB97M-V": 9.8}, "spread_in_decades": 0.5}]}]}, "notes": ["O70–H71 parted between intermediate 1 and the path's end, along a rough scan that rose by 0.06 eV at most and stayed below the highest saddle.", "Where two minima follow each other on the path, the saddle between them wasn't located. They can differ in conformation or in bonding.", "A separate search over sites and conformers found no product of this equation alone that lies more than 0.05 eV below this path's."], "states": {"about": "All of these are r²SCAN+rVV10's, unless a key names another method. An atom's number is its place in the cell, and a bonded neighbour is any atom within about 1.3 times the sum of the covalent radii, which at a saddle can be a mere contact. Energies count from the surface before the step, with any arriving gas far away. An imaginary wavenumber is from DFT's curvature along a direction that the optimiser's model gave, so its size is a lower limit. Stiff vibrations are the harmonic ones above 1300 cm⁻¹, of the atoms around the reacting bonds alone. Bader's charges are left out where their basins were doubtful, and on a slab with covalent bonds between like atoms, where their signs can mislead. Löwdin's are on another scale, and are too positive by the electrons that their orbitals miss, as their mean shows. A slab's gap and edges are those of the whole thin slab at its k-points, surface states and underside included, so they aren't the material's own. Those points omit Γ, so they can overstate even the slab's gap, and serve only to compare states. Where a molecule has no bound empty level, its LUMO is a state of its box. The dipole is the whole cell's, and is positive where its positive end is on top.", "in_order": [{"state": "the surface before the step", "is": "a minimum", "lengths_Å": {"O70–H71": 0.96}, "stiff_vibrations_per_cm": [3689, 3799, 3800], "bonded_neighbours_Å": {"O68": "H69 0.96, Si48 1.67", "O70": "H71 0.96, Si49 1.67", "H71": "O70 0.96"}, "loewdin_charges_e": {"O68": -0.75, "O70": -0.76, "H71": 0.43, "mean of all atoms": 0.04}, "gap_eV": {"r²SCAN+rVV10": 1.3, "HSE06-D3(BJ)": 1.74}, "band_edges_from_the_vacuum_eV": {"r²SCAN+rVV10": {"highest_filled": -4.54, "lowest_empty": -3.24}, "HSE06-D3(BJ)": {"highest_filled": -4.88, "lowest_empty": -3.15}}, "dipole_e_Å": 0.24}, {"state": "the arriving gas", "is": "a molecule of HfCl₄", "lengths_Å": {"Hf82–Cl84": 2.3}, "bonded_neighbours_Å": {"Hf82": "Cl84 2.30, Cl83 2.30, Cl85 2.30, Cl86 2.30", "Cl84": "Hf82 2.30"}, "loewdin_charges_e": {"Hf82": 1.18, "Cl84": -0.25, "mean of all atoms": 0.04}, "homo_lumo_gap_eV": {"r²SCAN+rVV10": 5.88, "HSE06-D3(BJ)": 6.82}}, {"state": "the adsorbed complex", "is": "a minimum off the path, the lowest that was found with the gas whole, which may lie at another site", "energy_eV": -1.16, "lengths_Å": {"Hf82–Cl84": 2.34, "Hf82–O64": 2.22, "Hf82–O68": 2.31}, "stiff_vibrations_per_cm": [3570, 3610, 3693], "bonded_neighbours_Å": {"O64": "H65 1.00, Si46 1.76, Hf82 2.22", "O68": "H69 0.98, Si48 1.74, Hf82 2.31", "Hf82": "O64 2.22, O68 2.31, Cl85 2.32, Cl84 2.34, Cl83 2.47, Cl86 2.48", "Cl84": "Hf82 2.34"}, "loewdin_charges_e": {"O64": -0.69, "O68": -0.7, "Hf82": 1.24, "Cl84": -0.28, "mean of all atoms": 0.04}, "gap_eV": {"r²SCAN+rVV10": 1.29, "HSE06-D3(BJ)": 1.72}, "dipole_e_Å": -0.65, "other_bonds_since_the_reactants": "O64–Hf82 formed"}, {"state": "the path's start", "is": "a minimum", "energy_eV": -0.92, "lengths_Å": {"H71–Cl84": 2.03, "Hf82–O70": 2.43, "O70–H71": 0.99, "Hf82–O68": 2.31, "Hf82–Cl84": 2.56}, "other_bonds_since_the_reactants": "O74–Hf82 formed"}, {"state": "the saddle", "is": "a saddle", "energy_eV": -0.87, "lengths_Å": {"H71–Cl84": 1.84, "Hf82–O70": 2.27, "O70–H71": 1.01, "Hf82–O68": 2.43, "Hf82–Cl84": 2.82}, "angles_deg": {"O70–H71–Cl84": 141, "Hf82–Cl84–H71": 61, "H71–O70–Hf82": 93, "Cl84–Hf82–O70": 63}, "imaginary_wavenumber_per_cm": 38, "stiff_vibrations_per_cm": [2841, 3523, 3648], "bonded_neighbours_Å": {"O68": "H69 0.98, Si48 1.71, Hf82 2.43", "O70": "H71 1.01, Si49 1.71, Hf82 2.27", "H71": "O70 1.01", "Hf82": "O70 2.27, O74 2.29, O68 2.43, Cl83 2.33, Cl85 2.37, Cl86 2.44, Cl84 2.82", "Cl84": "Hf82 2.82"}, "loewdin_charges_e": {"O68": -0.7, "O70": -0.71, "H71": 0.36, "Hf82": 1.29, "Cl84": -0.43, "mean of all atoms": 0.04}, "gap_eV": {"r²SCAN+rVV10": 1.28, "HSE06-D3(BJ)": 1.72}, "dipole_e_Å": -0.89, "other_bonds_since_the_reactants": "O74–Hf82 formed"}, {"state": "intermediate 1", "is": "a minimum", "energy_eV": -1.23, "lengths_Å": {"H71–Cl84": 1.75, "Hf82–O70": 2.19, "O70–H71": 1.07, "Hf82–O68": 2.27, "Hf82–Cl84": 3.98}, "stiff_vibrations_per_cm": [1925, 3117, 3458], "bonded_neighbours_Å": {"O68": "H69 0.98, Si48 1.74, Hf82 2.27", "O70": "H71 1.07, Si49 1.72, Hf82 2.19", "H71": "O70 1.07", "Hf82": "O70 2.19, O68 2.27, O74 2.32, Cl83 2.33, Cl85 2.33, Cl86 2.38", "Cl84": "none"}, "loewdin_charges_e": {"O68": -0.7, "O70": -0.7, "H71": 0.33, "Hf82": 1.3, "Cl84": -0.46, "mean of all atoms": 0.04}, "gap_eV": {"r²SCAN+rVV10": 1.28, "HSE06-D3(BJ)": 1.72}, "dipole_e_Å": -0.78, "other_bonds_since_the_reactants": "O74–Hf82 formed"}, {"state": "the path's end", "is": "a minimum", "energy_eV": -1.17, "lengths_Å": {"H71–Cl84": 1.32, "Hf82–O70": 2.04, "O70–H71": 1.8, "Hf82–O68": 2.29, "Hf82–Cl84": 4.04}, "stiff_vibrations_per_cm": [2349, 3484, 3515], "bonded_neighbours_Å": {"O68": "H69 0.98, Si48 1.73, Hf82 2.29", "O70": "Si49 1.67, Hf82 2.04", "H71": "Cl84 1.32", "Hf82": "O70 2.04, O68 2.29, O74 2.33, Cl83 2.35, Cl85 2.35, Cl86 2.44", "Cl84": "H71 1.32"}, "loewdin_charges_e": {"O68": -0.7, "O70": -0.75, "H71": 0.26, "Hf82": 1.3, "Cl84": -0.16, "mean of all atoms": 0.04}, "gap_eV": {"r²SCAN+rVV10": 1.28, "HSE06-D3(BJ)": 1.72}, "dipole_e_Å": -0.66, "other_bonds_since_the_reactants": "O74–Hf82 formed"}, {"state": "the surface after the step", "is": "a minimum", "lengths_Å": {"Hf82–O70": 1.96, "Hf82–O68": 2.33}, "stiff_vibrations_per_cm": [3685, 3714], "bonded_neighbours_Å": {"O68": "H69 0.97, Si48 1.73, Hf82 2.33", "O70": "Si49 1.65, Hf82 1.96", "Hf82": "O70 1.96, O74 2.32, O68 2.33, Cl83 2.33, Cl85 2.38, Cl86 2.49"}, "loewdin_charges_e": {"O68": -0.7, "O70": -0.72, "Hf82": 1.31, "mean of all atoms": 0.04}, "gap_eV": {"r²SCAN+rVV10": 1.29, "HSE06-D3(BJ)": 1.72}, "band_edges_from_the_vacuum_eV": {"r²SCAN+rVV10": {"highest_filled": -5.93, "lowest_empty": -4.65}, "HSE06-D3(BJ)": {"highest_filled": -6.28, "lowest_empty": -4.56}}, "dipole_e_Å": -0.65, "other_bonds_since_the_reactants": "O74–Hf82 formed"}, {"state": "the leaving gas", "is": "a molecule of HCl", "lengths_Å": {"H71–Cl84": 1.28}, "stiff_vibrations_per_cm": [2970], "bonded_neighbours_Å": {"H71": "Cl84 1.28", "Cl84": "H71 1.28"}, "loewdin_charges_e": {"H71": 0.28, "Cl84": -0.19, "mean of all atoms": 0.05}, "homo_lumo_gap_eV": {"r²SCAN+rVV10": 7.77, "HSE06-D3(BJ)": 8.29}}]}, "structures": {"about": "Positions in Å of the reacting groups and the atoms that hold them, with the vacuum along +z. The slab is periodic in its plane, so two bonded atoms may be printed a cell apart. The minima and saddles are r²SCAN+rVV10's.", "the path's start": "Si48 5.76 1.27 14.46; Si49 7.68 4.36 14.48; O68 5.91 1.96 16.03; H69 5.24 2.64 16.26; O70 7.65 3.94 16.14; H71 8.23 4.46 16.74; O74 9.17 1.23 16.11; Hf82 7.61 2.00 17.60; Cl83 5.99 3.00 18.95; Cl84 9.35 3.75 18.27; Cl85 8.97 0.72 19.08; Cl86 6.46 -0.29 17.50", "the saddle": "Si48 5.77 1.26 14.52; Si49 7.66 4.35 14.43; O68 5.94 1.90 16.09; H69 5.24 2.53 16.36; O70 7.64 3.96 16.09; H71 8.18 4.60 16.67; O74 9.36 1.49 16.11; Hf82 7.81 2.28 17.60; Cl83 6.16 3.21 18.95; Cl84 9.34 4.59 18.10; Cl85 9.50 1.56 19.10; Cl86 7.08 -0.04 17.78", "the path's end": "Si48 5.76 1.23 14.44; Si49 7.76 4.32 14.63; O68 5.86 1.76 16.08; H69 5.11 2.33 16.34; O70 7.89 3.87 16.23; H71 8.84 4.99 17.28; O74 9.23 1.27 16.10; Hf82 7.61 2.27 17.46; Cl83 6.00 3.32 18.80; Cl84 9.62 5.72 18.06; Cl85 9.46 2.47 18.90; Cl86 7.21 -0.06 18.07"}, "run_times": ["search for the step's paths with the learned potential PET-MAD and D3(BJ) (86 atoms): 3,435 s on 16 vCPUs (Intel Xeon).", "first guesses at the step's saddles with the learned potential PET-MAD and D3(BJ) (86 atoms): 298 s on 16 vCPUs (AMD EPYC).", "searches for saddles and their ends with a learned potential, and not DFT, 3 runs (86 atoms): 23 to 216 s each on one shared H100.", "turning groups about their bonds, with no energies: 2 s on 4 vCPUs (AMD EPYC).", "relaxations with a learned potential, and not DFT, 2 runs (84 to 86 atoms): 18 to 31 s each on one shared H100.", "checks of the proposed structures with the learned potential PET-MAD and D3(BJ), 2 runs (86 atoms): 40 to 518 s each on 8 vCPUs (AMD EPYC).", "r²SCAN+rVV10 relaxation in our DFT code, with the learned potential PET-MAD choosing the steps, 10 runs (81 to 86 atoms): 42 to 147 s each on 16 vCPUs (AMD EPYC).", "r²SCAN+rVV10 single point in our DFT code, with a search for lower electronic states, 14 runs (81 to 86 atoms): 79 to 200 s each on 16 vCPUs (AMD EPYC, Intel Xeon).", "r²SCAN+rVV10 relaxation of a molecule in our DFT code, with the learned potential PET-MAD choosing the steps, 2 runs (2 to 5 atoms): 17 to 21 s each on 8 vCPUs (AMD EPYC).", "r²SCAN+rVV10 single point of a molecule in our DFT code, with a search for lower electronic states, 2 runs (2 to 5 atoms): 22 to 31 s each on 8 vCPUs (AMD EPYC).", "r²SCAN+rVV10 search for saddles and their ends in our DFT code, with the learned potential PET-MAD choosing the steps (86 atoms): 2,148 s on 16 vCPUs (AMD EPYC).", "search for the lowest product with the learned potential PET-MAD and D3(BJ) (86 atoms): 238 s on 16 vCPUs (AMD EPYC).", "rev-vdW-DF2 single point of a molecule in our DFT code, with a search for lower electronic states, 2 runs (2 to 5 atoms): 15 to 22 s each on 8 vCPUs (AMD EPYC).", "RPBE single point of a molecule in our DFT code, with a search for lower electronic states, 2 runs (2 to 5 atoms): 7 to 8 s each on 8 vCPUs (AMD EPYC).", "HSE06-D3(BJ) single point of a molecule in our DFT code, with a search for lower electronic states, 2 runs (2 to 5 atoms): 12 to 24 s each on 8 vCPUs (AMD EPYC).", "ωB97M-V single point of a molecule in our DFT code, with a search for lower electronic states, 2 runs (2 to 5 atoms): 31 to 49 s each on 8 vCPUs (AMD EPYC).", "rev-vdW-DF2 single point in our DFT code, with a search for lower electronic states (81 atoms): 50 s on 16 vCPUs (AMD EPYC).", "RPBE single point in our DFT code, with a search for lower electronic states (81 atoms): 39 s on 16 vCPUs (AMD EPYC).", "HSE06-D3(BJ) single point in our DFT code, with a search for lower electronic states (81 atoms): 15 s on one H200.", "ωB97M-V single point in our DFT code, with a search for lower electronic states (81 atoms): 44 s on one H200.", "rev-vdW-DF2 single points on 5 structures in our DFT code, with a search for lower electronic states (86 atoms): 375 s on 16 vCPUs (AMD EPYC).", "RPBE single points on 5 structures in our DFT code, with a search for lower electronic states (86 atoms): 202 s on 16 vCPUs (AMD EPYC).", "HSE06-D3(BJ) single points on 5 structures in our DFT code, with a search for lower electronic states (86 atoms): 68 s on one H200.", "ωB97M-V single points on 5 structures in our DFT code, with a search for lower electronic states (86 atoms): 207 s on one H200.", "r²SCAN+rVV10 force constants by finite differences in our DFT code, 6 runs (81 to 86 atoms): 456 to 882 s each on 16 vCPUs (AMD EPYC, Intel Xeon).", "r²SCAN+rVV10 force constants by finite differences in our DFT code, 2 runs (2 to 5 atoms): 26 to 82 s each on 8 vCPUs (AMD EPYC)."]}